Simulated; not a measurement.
{"formula": "KO2", "space_group": "C2/c", "property": "altermagnetism and spin splitting", "method": {"name": "r²SCAN", "program": "dft", "known_error": "Its classing of a given order agreed with a second analysis for all 137 antiferromagnets in our tests, so it is as sure as the calculated order and structure."}, "notes": ["These values belong to the calculated collinear order, which may well not be the real one, and another order would have others.", "The remaining notes are on the crystal's structure and ground state.", "Where the moments lie on non-metals, the gap in r²SCAN can be far narrower than a hybrid functional's.", "r²SCAN can choose the wrong magnetic order, or give one to a crystal that really has none."], "caution": "Some of these results are doubtful; see the notes after them.", "values": {"is_altermagnet": false, "largest_spin_moment_within_a_sphere_μB": 0.32, "best_other_order_less_best_altermagnet_meV_per_magnetic_atom": -0.4}, "structure": {"cell": {"a": 9.471, "b": 4.127, "c": 7.445, "beta": 127.82}, "sites": [["K", "4c", 0.25, 0.25, 0], ["O", "8f", 0.0472, 0.1367, 0.5442]], "relaxed_in": "r²SCAN", "starting_structure": "a calculated one from the Materials Project"}, "ground_state": {"method": "r²SCAN", "program": "dft", "energy_above_hull_meV_per_atom": 56, "magnetic_order": "antiferromagnetic", "kind_of_order_is_decided_in_this_method": false}, "notes_on_the_results": {"notes": ["In the calculated order, spins are parallel out to 3.08 Å, and opposed in all of the O–O pairs at 3.68 Å and in none at 3.74 Å. The real crystal's pattern can be another.", "It isn't an altermagnet, since a translation takes one spin's atoms to the other's, which makes the two spins' bands the same at every k-point. Of the orders that were searched, the best altermagnet lies within 0.5 meV per O of it, which is too close to rank. That compares the best order of each sort on the structure and k-points of the search's rougher runs, and so leaves out what each gains by relaxing.", "The remaining notes are on the crystal's structure and ground state.", "The crystal lies 56 meV per atom above another structure of this formula, one built by analogy with a form of NaO₂, in space group Immm.", "Another structure of this formula, a measured one (COD 2310803) in space group I4/mmm, lies 43 meV per atom below the crystal.", "The magnetic order is undecided, since the lowest states are too close to rank with confidence.", "The gap depends on the order: in r²SCAN and on the same k-points, another state, with a net moment of 1.0 μB per formula unit, has a gap that is 0.27 eV narrower."]}}